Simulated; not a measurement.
{"formula": "YIr", "space_group": "Pm-3m", "property": "pair of antisites", "of": {"defect": "Ir and Y on each other's sites", "charge": 0}, "method": {"name": "r²SCAN supercell, relaxed in a fixed cell", "program": "dft", "known_error": "It wasn't checked against measurement; in our tests larger cells changed it by up to 0.52 eV, and may change it by more where the two atoms aren't neighbours or leave their sites."}, "notes": ["Two nearby atoms of unlike elements, from among Ir and Y, were exchanged in an antiferromagnetic supercell of 48 atoms that repeats every 10.2 Å, and all atoms were relaxed in the fixed cell.", "The values leave out spin–orbit coupling."], "caution": "The crystal's structure or ground state is in some doubt; see the notes after the results.", "values": {"energy_to_exchange_two_nearby_atoms_eV": 4.72}, "structure": {"cell": {"a": 3.417}, "sites": [["Y", "1a", 0, 0, 0], ["Ir", "1b", 0.5, 0.5, 0.5]], "relaxed_in": "r²SCAN", "starting_structure": "a measured one from the Crystallography Open Database"}, "ground_state": {"method": "r²SCAN", "program": "dft", "energy_above_hull_meV_per_atom": 0, "magnetic_order": "antiferromagnetic", "kind_of_order_is_decided_in_this_method": false}, "notes_on_the_results": {"notes": ["The pair is Ir–Y (2.96 Å), whose exchange takes 4.72 eV.", "The mean distance to the atoms that were nearest to each site goes from 2.96 to 3.18 Å with Y on Ir's site (1 Ir and 7 Y, which end at 2.64 to 3.63 Å) and from 2.96 to 2.90 Å with Ir on Y's site (1 Y and 7 Ir, which end at 2.64 to 3.28 Å). Those atoms are each site's nearest before the swap, and needn't be so afterwards. The distances that shorten by 0.4 Å or more, to under 3.6 Å, are 2 Ir–Y from 3.41 to 2.86 Å and 3 Ir–Y from 3.43 to 2.97 Å. One Y atom moves by 0.8 Å.", "It has a net moment of 0.62 μB.", "A learned potential (PET-OMat) gave DFT its first guess, and found no other low minimum by pushing the atoms around this pair, leaving aside any in which it goes back.", "The remaining notes are on the crystal's structure and ground state.", "The magnetic order is undecided, since the lowest states are too close to rank with confidence. DFT often gives a metal weak moments that the real one lacks, so this one's may not be real.", "In its magnetic order, a distortion strains the crystal by up to 0.9%, which is averaged out in the structure that is given."]}, "run_times": {"this_property": ["The learned potential PET-OMat, relaxations of a supercell with an antisite pair (48 atoms, 1 defect position): 19 s on 16 vCPUs (Intel Xeon).", "r²SCAN relaxation in a fixed cell, 2 runs (48 atoms, 18 k-points, spin-polarised): 63 s (4 steps) and 3.1 min (7 steps) on 16 vCPUs (AMD EPYC).", "r²SCAN single point, 4 runs (spin-polarised): from 37 s (4 atoms, 1,764 k-points) to 14 min (48 atoms, 147 k-points) on 16 vCPUs (AMD EPYC), summing to 18 min.", "r²SCAN single point (4 atoms, 216 k-points, spin-polarised): 8 s on 4 vCPUs (AMD EPYC).", "Together these used 6.1 vCPU-hours.", "Its runs, timed or not, include those on the perfect crystal."]}}